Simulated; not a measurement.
{"formula": "K(H2SO4)(HSO4)", "space_group": "P2_1/c", "property": "electric field gradients and quadrupole couplings", "method": {"name": "r²SCAN", "program": "dft", "known_error": "In our tests on 74 crystals, 83 quadrupole couplings of various elements lay typically 10% from the measured ones, and within 25% four times in five, though small ones can be far off."}, "notes": ["The gradients are for atoms at rest. Vzz is the tensor's principal value of largest size. A coupling is the size of eQVzz/h, for the isotope's tabulated quadrupole moment Q (Stone, IAEA, INDC(NDS)-0833, 2021). A site's number counts its element's sites in the structure's order.", "Our tests had no ²H. Where water or a CH₃, NH₃ or NH₄ group turns, a measured coupling is an average, and can be far smaller.", "The remaining notes are on the crystal's structure and ground state.", "The gap in r²SCAN is typically 20 to 30% too narrow, by our tests."], "caution": "Some of these results are doubtful; see the notes after them.", "structure": {"cell": {"a": 7.663, "b": 11.45, "c": 8.61, "beta": 112.01}, "sites": [["K", "4e", 0.1435, 0.2485, 0.0546], ["H", "4e", 0.2306, 0.5817, 0.4936], ["H", "4e", 0.2528, 0.62, 0.8496], ["H", "4e", 0.3537, 0.5703, 0.2026], ["S", "4e", 0.065, 0.4995, 0.2627], ["S", "4e", 0.4295, 0.7092, 0.0711], ["O", "4e", 0.0375, 0.6109, 0.755], ["O", "4e", 0.0506, 0.1032, 0.2741], ["O", "4e", 0.1923, 0.5006, 0.4552], ["O", "4e", 0.1914, 0.0074, 0.6698], ["O", "4e", 0.2608, 0.7237, 0.5466], ["O", "4e", 0.3992, 0.2281, 0.8961], ["O", "4e", 0.3932, 0.6318, 0.9154], ["O", "4e", 0.4674, 0.6245, 0.2186]], "relaxed_in": "r²SCAN", "starting_structure": "a calculated one from the Materials Project"}, "values": {"sites": {"K": {"Vzz_1e21_V_per_m2": -1.27, "asymmetry": 0.26, "Vzz_axis": "at 39° to its shortest bond (to O)", "isotope": "39K", "quadrupole_coupling_size_MHz": 1.85, "highest_NQR_line_MHz": 0.934}, "H1": {"Vzz_1e21_V_per_m2": 3.03, "asymmetry": 0.14, "isotope": "2H", "quadrupole_coupling_size_MHz": 0.209, "highest_NQR_line_MHz": 0.165}, "H2": {"Vzz_1e21_V_per_m2": 2.23, "asymmetry": 0.18, "isotope": "2H", "quadrupole_coupling_size_MHz": 0.154, "highest_NQR_line_MHz": 0.122}, "H3": {"Vzz_1e21_V_per_m2": 1.84, "asymmetry": 0.19, "isotope": "2H", "quadrupole_coupling_size_MHz": 0.127, "highest_NQR_line_MHz": 0.101}, "S1": {"Vzz_1e21_V_per_m2": 5.08, "asymmetry": 0.29, "isotope": "33S", "quadrupole_coupling_size_MHz": 8.52, "highest_NQR_line_MHz": 4.32}, "S2": {"Vzz_1e21_V_per_m2": -5.13, "asymmetry": 0.68, "isotope": "33S", "quadrupole_coupling_size_MHz": 8.6, "highest_NQR_line_MHz": 4.62}, "O1": {"Vzz_1e21_V_per_m2": 13.4, "asymmetry": 0.22, "isotope": "17O", "quadrupole_coupling_size_MHz": 8.29, "highest_NQR_line_MHz": 2.46}, "O2": {"Vzz_1e21_V_per_m2": 12.6, "asymmetry": 0.14, "isotope": "17O", "quadrupole_coupling_size_MHz": 7.79, "highest_NQR_line_MHz": 2.33}, "O3": {"Vzz_1e21_V_per_m2": 15.0, "asymmetry": 0.93, "isotope": "17O", "quadrupole_coupling_size_MHz": 9.29, "highest_NQR_line_MHz": 2.48}, "O4": {"Vzz_1e21_V_per_m2": 13.5, "asymmetry": 0.25, "isotope": "17O", "quadrupole_coupling_size_MHz": 8.37, "highest_NQR_line_MHz": 2.48}, "O5": {"Vzz_1e21_V_per_m2": 12.9, "asymmetry": 0.17, "isotope": "17O", "quadrupole_coupling_size_MHz": 7.99, "highest_NQR_line_MHz": 2.38}, "O6": {"Vzz_1e21_V_per_m2": 12.5, "asymmetry": 0.07, "isotope": "17O", "quadrupole_coupling_size_MHz": 7.74, "highest_NQR_line_MHz": 2.32}, "O7": {"Vzz_1e21_V_per_m2": 15.0, "asymmetry": 0.73, "isotope": "17O", "quadrupole_coupling_size_MHz": 9.26, "highest_NQR_line_MHz": 2.56}, "O8": {"Vzz_1e21_V_per_m2": 14.7, "asymmetry": 0.76, "isotope": "17O", "quadrupole_coupling_size_MHz": 9.09, "highest_NQR_line_MHz": 2.5}}}, "ground_state": {"method": "r²SCAN", "program": "dft", "energy_above_hull_meV_per_atom": 0, "magnetic_order": "none"}, "notes_on_the_results": {"notes": ["Where the asymmetry is near 1, Vzz's sign and axis say little."]}, "run_times": {"this_property": ["r²SCAN single point with electric field gradients (56 atoms, 60 k-points): 22 s on 16 vCPUs (AMD EPYC)."]}}